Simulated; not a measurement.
{"title": "A matched pair for the selective deposition of Ru: Ru(tmm)(CO)₃, with BuPO₃H₂ as the inhibitor, on oxidised TiN and on SiO₂", "precursor": "Ru(tmm)(CO)₃ [tricarbonyl(trimethylenemethane)ruthenium]", "inhibitor": "BuPO₃H₂ [butylphosphonic acid]", "co-reactant": "H₂ [hydrogen]", "series": ["Selective deposition: Ru(tmm)(CO)₃ [tricarbonyl(trimethylenemethane)ruthenium], after BuPO₃H₂ [butylphosphonic acid], on two surfaces. The first is each member in turn, and the second is amorphous SiO₂ with 4.1 OH per nm²", "Selective deposition: Ru(tmm)(CO)₃ [tricarbonyl(trimethylenemethane)ruthenium], after each inhibitor, on two surfaces. The first is TiN(111), with a full layer of O in the places of the next N, and H on one O in three, and the second is amorphous SiO₂ with 4.1 OH per nm²"], "method": "Plane-wave PAW DFT, on periodic slabs. Learned potentials quenched any glass and proposed the poses and paths, and r²SCAN+rVV10 refined the lowest, so it gives the structures, bond lengths and charges. The other functionals' energies are single points on those structures, with hybrids only where the slab has a gap. A lower pose or path may exist, and only a few sorts of first reaction were searched. On a layer those were up to three sorts at what is left of the surface, and one attack on the inhibitor.", "known_errors": "Such calculations failed our test of whether they predict a measured selectivity. A kinetic rule, which we fixed beforehand, turned their energies into a call of growth on one surface, on the other, or with no selectivity. It was right for 22 of 50 published cases (44%), where always saying “no selectivity” is right for 25. Of the 25 selective cases it got 6 and had 3 backwards, and it called 9 of the other 25 selective. Where all the functionals agreed it was right for 19 of 38. On 24 further cases it got 11, as does that same guess. This tests the slabs, the energies and that rule together, and says nothing of any one energy's accuracy. The simpler comparisons of rates that are given here weren't tested themselves, and neither they nor the methods' agreement should be read as a forecast of whether or where a film grows. Each surface is one small, ideal patch, which is taken to stay as it is. A rate is that of the most reactive site that was found, however scarce, so a face with few such sites can seem as reactive as one with many. Steps, grain boundaries, dirt, later reactions, the precursor's decomposition in the gas and the growth of nuclei are left out, so a ratio of first steps' rates isn't a film's selectivity. This method's transition states missed our check against measurements: r²SCAN+rVV10 put 18 of 19, mostly of small molecules on silicon and metals, lower against the gas than experiments do, and was off by 0.38 eV on average (76% of their mean size, or 3.7 decades in a rate at 250 °C), and rev-vdW-DF2 by 0.30 eV (59%). A second check judged r²SCAN+rVV10's mean errors by pass marks that we fixed beforehand. Its measurements are mostly of small molecules, and its desorptions mostly of weakly bound ones, near 200 K. The 55 free-energy barriers to desorption from metals were 22% off, mostly too high, which passes, but is no better than guessing one value for all (rev-vdW-DF2 was 30% off, mostly too low, and misses). Without Au and Ag r²SCAN+rVV10's error is 32%, which would miss. The 31 on bare oxides and graphite were 18% off, which passes (rev-vdW-DF2 was 29% off, and misses). The 20 prefactors of desorption were 1.5 decades off, mostly too high, which only just passes, but is no better than guessing one value for all. The 16 free-energy barriers to a first reaction on metals were 26% off, mostly too low, which misses (rev-vdW-DF2 was 26% off, mostly too low, and misses). The 14 free-energy barriers to a layer's decomposition on metals were 51% off, mostly too high, which misses, and is no better than guessing one value for all (rev-vdW-DF2 was 50% off, and misses). The worst was four times too high, in a perfect layer that left its fragments no free site, and 3 more layers gave no value. The 10 chances that a precursor reacts at a collision were 4.2 decades off, too high in 8, which misses, and is no better than guessing one value for all (rev-vdW-DF2 was 4.0 decades off, too high in 8, and misses). About half of those references are our estimates from the dose that saturates a face, whereas the calculation is for its best site. The 12 chances that H₂ or CH₄ reacts at a collision with a metal were 1.6 decades off, too high in 12, which passes (rev-vdW-DF2 was 1.0 decades off, too high in 10, and passes). The 43 full layers' densities were 27% off, which misses. On metals the outcome was right for 42 of 43 molecules that react on heating, and 18 of 27 that leave whole, which misses. Another 5 of its slowest cases hadn't ended. No rate was checked for a precursor of Mo, Ru or Hf, on a native oxide, or for any precursor on a layer. Our oxidised TiN ends in a closed, ordered layer, in which each O is bonded to three Ti, with no terminal OH or open Ti. In r²SCAN+rVV10 at 250 °C, eight inhibitors reacted 3 to 26 decades more slowly on it than on our amorphous TiO₂, so a real, disordered oxide on TiN may be far more reactive. The SiO₂ slab isn't in its lowest form. The values here count from the slab as it was prepared, unless they say otherwise.", "definitions": "Energies are electronic ones, in eV, with no zero-point term. A binding energy, a top and a reaction energy count from the surface and the molecule apart, and are negative where they lie lower. A reaction's top is its highest saddle, or what stands in for one, and its products may lie higher still. Its barrier is that top above the whole molecule's bound state, as it's given. No barrier was searched between that state and the gas or a path's start, so the desorption barrier is taken as the binding's size. A reaction's values are those of the site where its path was followed, and its product may lie lower at another. A table of the fastest reaction's rates takes each method's own fastest at each temperature. But on a layer each reaction's way in from the gas was followed too, and gives the top where it's the harder step. A layer's loss counts from the intact layer, with any co-reactant apart. It's that of one of the better-held molecules, so a weaker one may go sooner, and the last ones later. A method that has no value for it is given r²SCAN+rVV10's in the fates. Those and the uptakes are a freshly dosed layer's, before any co-reactant. A star marks what is bound to the surface, and ·H a molecule or ligand that has taken up a hydrogen.", "rates": {"about": "Rates are by transition-state theory, from each named method's energies on r²SCAN+rVV10's structures, with a value for each temperature. The spread is the range of the methods' logarithms. rev-vdW-DF2 and optB88-vdW are close kin, so their agreement shows little. Gases are ideal, with their translation, rigid rotation, symmetry number and spin. Calculated vibrations are r²SCAN+rVV10's harmonic ones, of the whole molecule and of the surface's light atoms that it engages. A small imaginary one counts as real, and any under 50 cm⁻¹ is raised to that. Estimated vibrations come from a rule of ours, which turns a gas's rigid motions into soft vibrations and is fitted to calculated ones, so their prefactors are only typical ones. On 919 calculated states, most of them outside that fit, it misses the free energy's thermal part by 12% on average (about 13-fold in a rate at 280 °C), and by far more with bulky ligands, so it's shifted to match a like calculated state where there is one. For a bulky precursor that is bonded or reacting on an insulator's layer, that shift instead comes from fits of ours to how tightly its structure is held, made on about 4,000 calculated states. With each face left out in turn, they miss those states' thermal part by 5% on average (about threefold in a rate at 250 °C). They're less sure in the most crowded states, and at a top that is no saddle. Every site is taken to cover 0.2 nm², to match the calculated one, to ignore its neighbours and to trap each molecule that strikes it while it's empty. Desorption follows from that by detailed balance. “At once” marks a constant over kT/h, about 10¹³ s⁻¹, where this theory fails and no spread is given. A reaction's rate is how fast an unreacted site is converted for good, if that were its only reaction. A product can fall back until its by-product leaves, or until a further step uses it up, which is assumed to take a second. Only the time that a site spends unreacted is counted, so a rate can exceed that step's. A layer's group that leaves as a molecule counts as lost only once it's in the gas. The rate includes the wait for a molecule, so it can't exceed the collisions, and methods that all reach that limit may still differ on the barrier. Tunnelling, other conformers and a weakly bound molecule's free gliding are left out, so the spread isn't the whole error. These are single steps on an ideal face, and not rates of growth.", "celsius": [150, 250, 350], "pressures_Pa": {"precursor": 10, "inhibitor": 100, "co-reactant": 100}}, "surfaces": {"oxidised TiN": {"is": "TiN(111), with a full layer of O in the places of the next N, and H on one O in three", "note": "The full, ordered layer is an idealised ending.", "work_function_eV": {"r²SCAN+rVV10": 3.53}}, "SiO₂": {"is": "amorphous SiO₂ with 4.1 OH per nm²", "note": "This is one patch of 1.5 nm² of one glass, whose sites differ from each other and from other patches'. It has strained small rings, and hollows about 5 Å deep.", "its_form_here": "These are the values of another form of the surface, 0.02 eV below the prepared one in r²SCAN+rVV10, to which it relaxed once a molecule was taken off.", "slab's_band_edges_from_the_vacuum_eV": {"r²SCAN+rVV10": {"highest_filled": -7.92, "lowest_empty": -1.73}, "HSE06-D3(BJ)": {"highest_filled": -8.86, "lowest_empty": -1.55}}}}, "precursor_on_the_clean_surfaces": {"SiO₂": {"cell": "1.45 nm², 101 atoms before the gas, 1×1 k-points and 540 eV", "whole_molecule": {"held_by": "1 hydrogen bond between its O and the face's H", "shortest_distances_Å": {"its O to the face's H": 2.04}, "bader_charge_of_the_bound_molecule_e": 0.04, "binding_energy_eV": {"r²SCAN+rVV10": -0.86, "rev-vdW-DF2": -0.73, "optB88-vdW": -1.06, "HSE06-D3(BJ)": -0.93, "ωB97M-V": -0.89, "spread": "0.33 eV (38%)"}, "vibrations": "calculated", "desorption": {"log10_prefactor_per_second_at_250_C": 17.6, "log10_rate_constant_per_second": {"r²SCAN+rVV10": [8.8, 10.5, 11.6], "rev-vdW-DF2": [10.3, 11.7, 12.7], "optB88-vdW": [6.3, 8.5, 9.9], "HSE06-D3(BJ)": [7.9, 9.8, 11.0], "ωB97M-V": [8.4, 11.4]}}}, "fastest_reaction_by_r²SCAN+rVV10_at_250_C": {"equation": "O–H* + Ru(tmm)(CO)₃ → O–Ru(CO)₃(tmm·H)*", "doubts": ["Some of these results are doubtful; see the notes after them."], "sort": "addition of the face's O–H to its tmm ligand and its Ru", "lengths_at_its_top_Å": {"O–H, parting": 1.51, "H–C, forming": 1.3, "Ru–O, forming": 3.41}, "bader_charge_of_the_gas's_atoms_at_its_end_e": 0.73, "barrier_eV": {"r²SCAN+rVV10": 1.03, "rev-vdW-DF2": 0.96, "optB88-vdW": 0.96, "HSE06-D3(BJ)": 1.05, "ωB97M-V": 1.02, "spread": "0.09 eV (9%)"}, "top_eV": {"r²SCAN+rVV10": 0.17, "rev-vdW-DF2": 0.24, "optB88-vdW": -0.1, "HSE06-D3(BJ)": 0.12, "ωB97M-V": 0.13, "spread": "0.34 eV (200%)"}, "vibrations": "calculated", "log10_prefactor_per_second_at_250_C": 12.0, "notes_on_the_results": {"doubts": ["By r²SCAN+rVV10 at 250 °C its product mostly falls back, so its rate rests on the assumed further step, and would be higher if that is quicker.", "Its reaction energy is that of a lower form of the product, to which no way was calculated."]}}, "other_reactions": [{"equation": "Ru(tmm)(CO)₃ → Ru(tmm)(CO)₂* + CO", "doubts": ["Some of these results are doubtful; see the notes after them."], "r²SCAN+rVV10": {"reaction_energy_with_the_by_product_in_the_gas_eV": 0.93}, "notes_on_the_results": {"doubts": ["Its saddle is very loose, or another motion's."]}}]}}, "inhibitor_on_the_clean_surfaces": {"oxidised TiN": {"cell": "0.93 nm², 112 atoms before the gas, 3×3 k-points and 540 eV", "whole_molecule": {"held_by": "1 hydrogen bond between its O and the face's H and 2 hydrogen bonds between its H and the face's O", "shortest_distances_Å": {"its O to the face's H": 1.42, "its H to the face's O": 1.58}, "its_most_stretched_bond": "O–H, by 5%", "bader_charge_of_the_bound_molecule_e": -0.02, "binding_energy_eV": {"r²SCAN+rVV10": -1.62, "rev-vdW-DF2": -1.5, "optB88-vdW": -1.61, "spread": "0.12 eV (7%)"}, "vibrations": "calculated", "desorption": {"log10_prefactor_per_second_at_250_C": 19.8, "log10_rate_constant_per_second": {"r²SCAN+rVV10": [0.6, 4.3, 6.8], "rev-vdW-DF2": [2.0, 5.4, 7.7], "optB88-vdW": [0.7, 4.4, 6.8], "spread": [1.4, 1.1, 0.9]}}}, "fastest_reaction_by_r²SCAN+rVV10_at_250_C": {"equation": "OH* + BuPO₃H₂ → O₂P(OH)Bu* + H₂O", "doubts": ["Some of these results are doubtful; see the notes after them."], "sort": "condensation of its O–H with the face's O–H group", "lengths_at_its_top_Å": {"O–H, parting": 1.47, "H–O, forming": 1.05, "Ti–O, forming": 1.98}, "barrier_eV": {"r²SCAN+rVV10": 2.41, "rev-vdW-DF2": 2.46, "optB88-vdW": 2.38, "spread": "0.08 eV (3%)"}, "top_eV": {"r²SCAN+rVV10": 0.79, "rev-vdW-DF2": 0.96, "optB88-vdW": 0.77, "spread": "0.19 eV (24%)"}, "reaction_energy_with_the_by_product_in_the_gas_eV": {"r²SCAN+rVV10": -0.47, "rev-vdW-DF2": -0.42, "optB88-vdW": -0.61, "spread": "0.19 eV (40%)"}, "vibrations": "calculated and estimated", "notes_on_the_results": {"doubts": ["A constrained structure stands in for its transition state, so its rate is rough."]}}, "log10_rate_of_the_fastest_reaction_per_site_per_second": {"rev-vdW-DF2": [-18.6, -13.3, -11.5], "optB88-vdW": [-17.7, -12.2, -10.0]}}, "SiO₂": {"cell": "1.45 nm², 101 atoms before the gas, 1×1 k-points and 540 eV", "whole_molecule": {"held_by": "2 hydrogen bonds between its O and the face's H and 2 hydrogen bonds between its H and the face's O", "shortest_distances_Å": {"its O to the face's H": 1.61, "its H to the face's O": 1.77}, "bader_charge_of_the_bound_molecule_e": 0.02, "binding_energy_eV": {"r²SCAN+rVV10": -1.62, "rev-vdW-DF2": -1.52, "optB88-vdW": -1.73, "HSE06-D3(BJ)": -1.7, "ωB97M-V": -1.57, "spread": "0.21 eV (13%)"}, "vibrations": "calculated", "desorption": {"log10_prefactor_per_second_at_250_C": 20.7, "log10_rate_constant_per_second": {"r²SCAN+rVV10": [2.3, 5.8, 8.2], "rev-vdW-DF2": [3.5, 6.8, 9.0], "optB88-vdW": [1.0, 4.8, 7.3], "HSE06-D3(BJ)": [1.3, 5.0, 7.5], "ωB97M-V": [2.9, 6.3, 8.6], "spread": [2.5, 2.0, 1.7]}}}, "fastest_reaction_by_r²SCAN+rVV10_at_250_C": {"equation": "OH* + BuPO₃H₂ → O₂P(OH)Bu* + H₂O", "sort": "condensation of its O–H with the face's O–H group", "lengths_at_its_top_Å": {"O–H, parting": 1.57, "Si–O, parting": 2.0, "H–O, forming": 1.0, "Si–O, forming": 1.71}, "barrier_eV": {"r²SCAN+rVV10": 0.97, "rev-vdW-DF2": 1.0, "optB88-vdW": 1.03, "HSE06-D3(BJ)": 1.06, "ωB97M-V": 0.96, "spread": "0.10 eV (10%)"}, "top_eV": {"rev-vdW-DF2": -0.52, "optB88-vdW": -0.7, "HSE06-D3(BJ)": -0.65, "ωB97M-V": -0.61}, "reaction_energy_with_the_by_product_in_the_gas_eV": {"r²SCAN+rVV10": -0.85, "rev-vdW-DF2": -0.8, "optB88-vdW": -0.96, "HSE06-D3(BJ)": -0.97, "ωB97M-V": -0.88, "spread": "0.17 eV (20%)"}, "the_same_with_the_product_settled_to_a_lower_form_which_the_rates_do_not_use_eV": {"r²SCAN+rVV10": -1.06, "rev-vdW-DF2": -1.01, "optB88-vdW": -1.19, "HSE06-D3(BJ)": -1.18, "ωB97M-V": -1.04, "spread": "0.18 eV (17%)"}, "desorption_barrier_of_the_by_product_eV": {"r²SCAN+rVV10": 0.46, "rev-vdW-DF2": 0.36, "optB88-vdW": 0.41, "HSE06-D3(BJ)": 0.38, "ωB97M-V": 0.41, "spread": "0.10 eV (22%)"}, "vibrations": "calculated", "log10_prefactor_per_second_at_250_C": 12.1}, "log10_rate_of_the_fastest_reaction_per_site_per_second": {"r²SCAN+rVV10": [0.5, 1.3], "rev-vdW-DF2": [0.1, 0.9, 0.2], "optB88-vdW": [-0.2, 2.0, 1.7], "HSE06-D3(BJ)": [-0.6, 1.7, 1.2], "ωB97M-V": [0.6, 1.7, 0.9]}, "other_reactions": [{"equation": "BuPO₃H₂ → O₂P(OH)Bu* + H*, by O–H scission, opening one of the face's Si–O bonds", "doubts": ["Some of these results are doubtful; see the notes after them."], "r²SCAN+rVV10": {"reaction_energy_eV": -1.45}, "notes_on_the_results": {"doubts": ["At 250 °C its product mostly falls back.", "Its top has no imaginary vibration among the atoms that were moved, so it's very flat, or needs more of the face to move.", "Its reaction energy is that of a lower form of the product, to which no way was calculated."]}}]}}, "inhibitor_layers": {"oxidised TiN": {"form": "a layer of whole BuPO₃H₂ molecules (BuPO₃H₂ → BuPO₃H₂*)", "molecules_in_the_cell": 8, "molecules_per_nm2": 4.9, "height_Å": 8.9, "hydrogen_bonds": {"the face's O–H to its O": {"for_each_molecule": 0.6, "mean_Å": 1.66}, "its O–H to the face's O": {"for_each_molecule": 1.4, "mean_Å": 1.51}}, "share_of_the_face_hidden_from_above": 1.0, "widest_opening_from_above_Å": 0.2, "widest_opening_with_one_missing_Å": 1.3, "face's_protons_left_in_the_cell": {"O–H": 5}, "energy_of_adding_the_first_eV": {"r²SCAN+rVV10": -1.58, "rev-vdW-DF2": -1.44, "optB88-vdW": -1.64, "spread": "0.20 eV (13%)"}}, "SiO₂": {"form": "a layer of PC₄H₁₀O₃ from BuPO₃H₂, held by O–Si bonds, in place of some of the face's OH (BuPO₃H₂ + OH* → PC₄H₁₀O₃* + H₂O)", "molecules_in_the_cell": 5, "molecules_per_nm2": 3.4, "height_Å": 6.0, "bonds_to_the_face": {"O–Si": {"for_each_molecule": 1.0, "mean_Å": 1.62}}, "hydrogen_bonds": {"the face's O–H to its O": {"for_each_molecule": 0.2, "mean_Å": 1.59}, "its O–H to the face's O": {"for_each_molecule": 0.2, "mean_Å": 1.89}}, "share_of_the_face_hidden_from_above": 0.88, "widest_opening_from_above_Å": 2.2, "widest_opening_with_one_missing_Å": 2.9, "face's_protons_left_in_the_cell": {"O–H": 1}, "energy_of_adding_the_first_eV": {"r²SCAN+rVV10": -1.03, "rev-vdW-DF2": -1.0, "optB88-vdW": -1.17, "HSE06-D3(BJ)": -1.16, "ωB97M-V": -1.01, "spread": "0.17 eV (17%)"}, "loss_by_heat": {"equation": "C₄H₁₀O₃P* + H* → BuPO₃H₂", "doubts": ["Some of these results are doubtful; see the notes after them."], "note": "In r²SCAN+rVV10 its top is crossed far faster than this, and the rate is set by the escape of what leaves.", "reaction_energy_with_the_by_product_in_the_gas_eV": {"r²SCAN+rVV10": 3.76, "rev-vdW-DF2": 3.46, "optB88-vdW": 3.73, "HSE06-D3(BJ)": 3.72, "ωB97M-V": 3.72, "spread": "0.30 eV (8%)"}, "vibrations": "calculated", "notes_on_the_results": {"doubts": ["The layer is crowded, in that its weakest molecule gains 0.4 eV less than a lone one in r²SCAN+rVV10. Any one molecule's loss can relieve that, so a fast loss may only thin the layer.", "At the end of the path of C₄H₁₀O₃P* + H* → BuPO₃H₂, what should leave has given a proton away, and is still bonded to the face's Si. So that state isn't the equation's products, and no energy is given for those on the surface."]}}, "loss_by_H₂": {"equation": "C₄H₁₀O₃P* + H₂ → BuPO₃H₂ + H*", "doubts": ["Some of these results are doubtful; see the notes after them."], "vibrations": "calculated", "notes_on_the_results": {"doubts": ["The layer is crowded, in that its weakest molecule gains 0.4 eV less than a lone one in r²SCAN+rVV10. Any one molecule's loss can relieve that, so a fast loss may only thin the layer."]}}}}, "precursor_on_a_full_layer": {"oxidised TiN": "It wasn't calculated, since this layer isn't shown to stay at any of these temperatures, by any of the methods.", "SiO₂": {"cell": "1.45 nm², with 181 atoms in the slab and its layer, 1×1 k-points and a cutoff of 540 eV", "whole_molecule": {"held_by": "no bond or hydrogen bond, going by distances", "shortest_distances_Å": {"its H to an inhibitor's O": 2.42}, "height_of_its_Ru_above_the_undisturbed_layer's_highest_heavy_atom_Å": -0.8, "bader_charge_of_the_bound_molecule_e": -0.01, "binding_energy_eV": {"r²SCAN+rVV10": -0.77, "rev-vdW-DF2": -0.65, "optB88-vdW": -0.97, "HSE06-D3(BJ)": -0.75, "ωB97M-V": -0.83, "spread": "0.32 eV (42%)"}, "vibrations": "estimated", "desorption": {"log10_prefactor_per_second_at_250_C": 17.6, "log10_rate_constant_per_second": {"r²SCAN+rVV10": [11.0, 12.3, "at once"], "rev-vdW-DF2": [12.4, "at once", "at once"], "optB88-vdW": [8.6, 10.3, 11.5], "HSE06-D3(BJ)": [11.2, "at once"], "ωB97M-V": [10.3, 11.7, 12.6]}}}, "fastest_reaction_by_r²SCAN+rVV10_at_250_C": {"equation": "[C₄H₁₀O₃P]* + Ru(tmm)(CO)₃ → [C₄H₁₀O₃P]Ru(tmm)(CO)₂* + CO, where the inhibitor's group is in square brackets", "doubts": ["Some of these results are doubtful; see the notes after them."], "sort": "an attack at a lone pair of the inhibitor's O", "lengths_at_its_top_Å": {"Ru–C, parting": 2.68, "Ru–O, forming": 2.78}, "barrier_eV": {"r²SCAN+rVV10": 1.89, "rev-vdW-DF2": 1.95, "optB88-vdW": 1.79, "HSE06-D3(BJ)": 1.96, "ωB97M-V": 1.73, "spread": "0.23 eV (12%)"}, "reaction_energy_with_the_by_product_in_the_gas_eV": {"r²SCAN+rVV10": 0.86, "rev-vdW-DF2": 1.02, "optB88-vdW": 0.65, "HSE06-D3(BJ)": 0.88, "ωB97M-V": 0.49, "spread": "0.53 eV (62%)"}, "desorption_barrier_of_the_by_product_eV": {"r²SCAN+rVV10": 0.28, "rev-vdW-DF2": 0.23, "optB88-vdW": 0.37, "HSE06-D3(BJ)": 0.29, "ωB97M-V": 0.31, "spread": "0.14 eV (50%)"}, "vibrations": "estimated", "log10_prefactor_per_second_at_250_C": 12.7, "notes_on_the_results": {"doubts": ["Its saddle wasn't followed down to the reactants and the products."]}}, "log10_rate_of_the_fastest_reaction_per_site_per_second": {"r²SCAN+rVV10": [-15.5, -12.7, -10.8], "rev-vdW-DF2": [-17.6, -14.4, -12.2], "optB88-vdW": [-11.9, -9.8, -8.4], "HSE06-D3(BJ)": [-16.4, -13.5, -11.5], "ωB97M-V": [-12.8, -10.6, -9.0], "spread": [5.7, 4.6, 3.8]}}}, "precursor_on_a_layer_with_one_molecule_missing": {"oxidised TiN": "It wasn't calculated, since this layer isn't shown to stay at any of these temperatures, by any of the methods.", "SiO₂": {"cell": "1.45 nm², with 165 atoms in the slab and its layer, 1×1 k-points and a cutoff of 540 eV", "not_searched": ["The products of loss of its CO to the gas didn't keep their bonds as DFT relaxed them."], "whole_molecule": {"held_by": "no bond or hydrogen bond, going by distances", "shortest_distances_Å": {"its O to an inhibitor's H": 2.55}, "bader_charge_of_the_bound_molecule_e": 0.0, "binding_energy_eV": {"r²SCAN+rVV10": -0.7, "rev-vdW-DF2": -0.6, "optB88-vdW": -0.95, "HSE06-D3(BJ)": -0.71, "ωB97M-V": -0.81, "spread": "0.35 eV (50%)"}, "vibrations": "estimated", "desorption": {"log10_prefactor_per_second_at_250_C": 17.6, "log10_rate_constant_per_second": {"r²SCAN+rVV10": [10.5, 11.9, 12.8], "rev-vdW-DF2": [11.7, 12.9, "at once"], "optB88-vdW": [7.6, 9.5, 10.8], "HSE06-D3(BJ)": [10.4, 11.8, 12.7], "ωB97M-V": [9.2, 10.8, 11.9], "spread": [4.1, 3.4, null]}}}, "fastest_reaction_by_r²SCAN+rVV10_at_250_C": {"equation": "[C₄H₁₀O₃P]* + Ru(tmm)(CO)₃ → [C₄H₁₀O₃P]Ru(tmm)(CO)₂* + CO, where the inhibitor's group is in square brackets", "doubts": ["Some of these results are doubtful; see the notes after them."], "sort": "an attack at a lone pair of the inhibitor's O", "lengths_at_its_top_Å": {"Ru–C, parting": 2.69, "Ru–O, forming": 2.71}, "barrier_eV": {"r²SCAN+rVV10": 1.74, "rev-vdW-DF2": 1.69, "optB88-vdW": 1.64, "HSE06-D3(BJ)": 1.74, "ωB97M-V": 1.64, "spread": "0.10 eV (6%)"}, "top_eV": {"r²SCAN+rVV10": 1.03, "rev-vdW-DF2": 1.09, "optB88-vdW": 0.69, "HSE06-D3(BJ)": 1.03, "ωB97M-V": 0.83, "spread": "0.40 eV (39%)"}, "reaction_energy_with_the_by_product_in_the_gas_eV": {"r²SCAN+rVV10": 0.84, "rev-vdW-DF2": 0.89, "optB88-vdW": 0.55, "HSE06-D3(BJ)": 0.76, "ωB97M-V": 0.49, "spread": "0.40 eV (48%)"}, "desorption_barrier_of_the_by_product_eV": {"r²SCAN+rVV10": 0.23, "rev-vdW-DF2": 0.21, "optB88-vdW": 0.29, "HSE06-D3(BJ)": 0.24, "ωB97M-V": 0.25, "spread": "0.08 eV (35%)"}, "vibrations": "estimated", "log10_prefactor_per_second_at_250_C": 13.1, "notes_on_the_results": {"doubts": ["Its saddle wasn't followed down to the reactants and the products."]}}, "log10_rate_of_the_fastest_reaction_per_site_per_second": {"r²SCAN+rVV10": [-13.5, -11.1, -9.4], "rev-vdW-DF2": [-14.2, -11.6, -9.8], "optB88-vdW": [-9.5, -7.8, -6.6], "HSE06-D3(BJ)": [-13.5, -11.0, -9.3], "ωB97M-V": [-11.1, -9.1, -7.7], "spread": [4.7, 3.8, 3.2]}, "other_reactions": [{"equation": "O–H* + Ru(tmm)(CO)₃ → O–Ru(CO)₃(tmm·H)*", "r²SCAN+rVV10": {"reaction_energy_eV": 0.03}, "notes_on_the_results": {"doubts": ["At 250 °C its product mostly falls back."]}}]}}, "run_times": {"about": "Measured hours of all the calculations that this pair draws on, most of which other records share. A card is a GPU.", "programs": ["dft", "dft", "PET-MAD-S 1.6.0", "dft-python", "simple-dftd3 1.7"], "r²SCAN+rVV10": {"core_hours": 1826.57, "card_hours": 0.25}, "rev-vdW-DF2": {"core_hours": 230.13}, "optB88-vdW": {"core_hours": 209.36}, "HSE06-D3(BJ)": {"core_hours": 3.78, "card_hours": 0.29}, "ωB97M-V": {"core_hours": 8.09, "card_hours": 0.62}, "searches, and other runs": {"core_hours": 992.53, "card_hours": 0.3}}}